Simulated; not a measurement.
{"formula": "ScRu2Sn2", "space_group": "Pmmn", "property": "relaxed structure and formation energy", "method": {"name": "r²SCAN", "program": "dft", "known_error": "On alloys and other crystals with few anions or none in our tests, it missed measured formation enthalpies by 0.05 eV per atom and volumes by 1.5% on average. Its competing phases and elements may have used any of our builds. Put on one zero, their energies agreed within 0.13 meV per atom in nine of ten, but about one magnetic run in fifty ended in another state."}, "notes": ["A learned potential took the relaxation's first steps, and DFT finished it. No distortion of lower symmetry was looked for, except any that an order of spins or orbitals brings, so the crystal may be unstable against one.", "The values with spin–orbit coupling rest on a further run, with no atom moved. All the others leave it out.", "The hull is built from a list of measured and predicted phases of these elements, in the same method. Most of those were relaxed by a learned potential and then loosely by DFT, which in a few left the potential's cell as it was.", "In our tests the cohesive energies of 22 transition metals missed by 0.4 eV per atom on average, and a compound carries its elements' errors in proportion.", "The states at the Fermi level are averaged over about 0.1 eV.", "A label such as Ru1 counts that element's sites, in the structure's order.", "The formation energy is relative to hcp Sc (ferromagnetic in r²SCAN, unlike the real metal; the moments lower that metal by about 40 meV per Sc atom), hcp Ru and grey Sn.", "Our list of phases has no other structure of this formula, so none was compared.", "r²SCAN puts grey tin, the reference for Sn, about 0.1 eV per atom too far below white tin, the metal (against the real difference in Mehl et al., arXiv:2010.07168). So a metal's formation energy can be about 0.1 eV too high for each Sn atom, as our fit to measured intermetallics also finds, with a wide scatter. That changes its energy above the hull only where elemental Sn is a competing phase."], "values": {"formation_energy_eV_per_atom": -0.385, "energy_above_hull_meV_per_atom": 90, "cohesive_energy_eV_per_atom": 5.01, "band_gap_eV": 0.0, "states_at_fermi_level_per_eV_per_atom": 0.57, "unenhanced_sommerfeld_coefficient_mJ_per_K2_per_mol_of_atoms": 1.35, "density_g_per_cm3": 8.41, "volume_Å3_per_atom": 19.13, "magnetic_order": "none", "formation_energy_with_spin_orbit_eV_per_atom": -0.383, "band_gap_with_spin_orbit_eV": 0.0, "states_at_fermi_level_with_spin_orbit_per_eV_per_atom": 0.57, "dimensions_of_bonding": 3, "is_polar": false, "nearest_neighbours_Å": {"Ru–Sn": 2.69, "Sc–Ru": 2.77}, "neighbours": {"Sc": "6 Ru (4 at 2.77 and 2 at 2.78 Å) and 6 Sn (1 at 3.14, 4 at 3.15 and 1 at 3.22 Å)", "Ru1": "4 Sn (2 at 2.69 and 2 at 2.77 Å), 4 Sc at 2.77 Å and 4 Ru at 3.15 Å", "Ru2": "6 Sn (2 at 2.70, 2 at 2.71 and 2 at 2.79 Å) and 2 Sc at 2.78 Å", "Sn1": "4 Ru (2 at 2.70 and 2 at 2.71 Å), 1 Sc at 3.14 Å and 5 Sn (4 at 3.15 and 1 at 3.27 Å)", "Sn2": "6 Ru (2 at 2.69, 2 at 2.77 and 2 at 2.79 Å), 5 Sc (4 at 3.15 and 1 at 3.22 Å) and 1 Sn at 3.27 Å"}, "lowest_mixture_of_other_formulas": [{"formula": "ScRu3Sn2", "space_group": "P-3m1", "share_of_atoms": 0.436, "formation_energy_eV_per_atom": -0.445, "structure_is_by_analogy": true}, {"formula": "ScRuSn", "space_group": "I4/mmm", "share_of_atoms": 0.382, "formation_energy_eV_per_atom": -0.657, "structure_is_from": "OQMD"}, {"formula": "Ru3Sn7", "space_group": "Im-3m", "share_of_atoms": 0.182, "formation_energy_eV_per_atom": -0.166, "structure_is_from": "the Materials Project"}], "energy_above_that_mixture_meV_per_atom": 90}, "structure": {"origin_choice": 2, "cell": {"a": 4.41, "b": 4.503, "c": 9.633}, "sites": [["Sc", "2a", 0.25, 0.25, 0.1709], ["Ru", "2b", 0.25, 0.75, 0.0031], ["Ru", "2b", 0.25, 0.75, 0.3409], ["Sn", "2a", 0.25, 0.25, 0.4973], ["Sn", "2a", 0.25, 0.25, 0.8363]], "relaxed_in": "r²SCAN", "before_relaxation": {"source": "a calculated one from the Alexandria database", "space_group": "Pmmn", "origin_choice": 2, "cell": {"a": 4.46, "b": 4.53, "c": 9.649}, "sites": [["Sc", "2a", 0.25, 0.25, 0.1709], ["Ru", "2b", 0.25, 0.75, 0.0028], ["Ru", "2b", 0.25, 0.75, 0.3403], ["Sn", "2a", 0.25, 0.25, 0.4982], ["Sn", "2a", 0.25, 0.25, 0.8349]]}}, "notes_on_the_results": {"notes": ["No lower state came from starting with parallel or opposed spins."]}, "run_times": {"relaxation_and_ground_state": ["The learned potential PET-MAD, first guess at the structure, which DFT may not use (10 atoms): 12 s on 4 vCPUs (AMD EPYC).", "r²SCAN single point, 10 runs (10 atoms): from 10 s (192 k-points, light settings) to 30 s (486 k-points) on 4 vCPUs (AMD EPYC), summing to 2.7 min.", "r²SCAN single point, 4 runs (20 atoms, spin-polarised, light settings): from 17 s (80 k-points) to 19 s (90 k-points) on 16 vCPUs (AMD EPYC), summing to 73 s.", "r²SCAN relaxation (10 atoms, 196 k-points, 5 steps): 13 s on 16 vCPUs (AMD EPYC).", "r²SCAN single point with band energies (10 atoms, 252 k-points, bands at 228 k-points): 10 s on 16 vCPUs (AMD EPYC).", "r²SCAN single point with density of states (10 atoms, 147 k-points, 1,176-point k-mesh for the density of states): 9 s on 16 vCPUs (AMD EPYC).", "r²SCAN+SOC single point with density of states (10 atoms, 147 k-points, 1,176-point k-mesh for the density of states): 52 s on 16 vCPUs (Intel Xeon).", "Together these used 53 vCPU-minutes."]}}